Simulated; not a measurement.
{"formula": "SrYAuTe3", "space_group": "Pnma", "property": "band gap", "method": {"name": "HSE06, without phonons or spin–orbit coupling, but for the values that name the coupling", "program": "dft", "known_error": "In our tests on 150 semiconductors to which it gave 1 to 4 eV, HSE06 missed the measured gap by 0.3 eV on average, and was up to about 1 eV too narrow in ionic ones."}, "notes": ["The change that spin–orbit coupling makes to the gap is from HSE06 made self-consistent with it.", "HSE06's band edges weren't searched for again with the coupling, so its gap with that may really be narrower.", "In our tests on 16 gaps under 4 eV, HSE06 with the coupling was 0.2 eV narrower than measured on average, and it can be 1 eV narrower in an ionic crystal.", "Coordinates of k are in the reciprocal axes of the conventional cell."], "caution": "The crystal's structure or ground state is in some doubt; see the notes after the results.", "structure": {"cell": {"a": 14.48, "b": 4.353, "c": 11.658}, "sites": [["Sr", "4c", 0.2164, 0.25, 0.0524], ["Y", "4c", 0.0106, 0.25, 0.3274], ["Au", "4c", 0.4939, 0.25, 0.5885], ["Te", "4c", 0.1107, 0.25, 0.5621], ["Te", "4c", 0.3526, 0.25, 0.7525], ["Te", "4c", 0.381, 0.25, 0.375]], "relaxed_in": "r²SCAN+rVV10", "starting_structure": "a calculated one from the Open Quantum Materials Database"}, "values": {"band_gap_eV": 1.27, "gap_type": "direct", "valence_top_at": "Γ", "conduction_bottom_at": "Γ", "least_direct_gap_eV": 1.27, "band_gap_with_spin_orbit_eV": 1.12, "gap_type_with_spin_orbit": "indirect, but nearly direct", "least_direct_gap_with_spin_orbit_eV": 1.13}, "ground_state": {"method": "r²SCAN+rVV10", "program": "dft", "energy_above_hull_meV_per_atom": 8, "band_gap_eV": 0.91, "band_gap_with_spin_orbit_eV": 0.79, "magnetic_order": "none"}, "notes_on_the_results": {"notes": ["The conduction bands are as low at the zone-boundary point k = (0, 0, 0.5), to within 0.01 eV.", "The remaining notes are on the crystal's structure and ground state.", "The ground state's band edges weren't searched for again with spin–orbit coupling, so its gap with that may be too wide."]}, "run_times": {"this_property": ["HSE06 single point with band energies (24 atoms, 12 k-points, bands at 4 k-points): 88 s on 32 vCPUs (Intel Xeon).", "HSE06 single point with band energies (24 atoms, 6 k-points, bands at 1 k-point): 48 s on 16 vCPUs (Intel Xeon).", "HSE06+SOC single point with band energies (24 atoms, 6 k-points, bands at 1 k-point): 4.0 min on 32 vCPUs (Intel Xeon).", "Together these used 3.2 vCPU-hours."]}}